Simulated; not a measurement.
{"formula": "InGaSe3", "space_group": "C2/m", "property": "spin–orbit splittings at the band edges", "method": {"name": "r²SCAN with spin–orbit coupling", "program": "dft", "known_error": "In our tests on 11 semiconductors with no atom heavier than tellurium, r²SCAN's split-off energies were typically 5% under the measured ones (in Carrier and Wei, arXiv:cond-mat/0403409), while its gaps are usually too narrow, and its spin splittings have had only one test against measurement (Sakano et al., arXiv:1205.3005)."}, "notes": ["The bands, and so the gap, were made self-consistent with spin–orbit coupling, with no atom moved.", "The crystal has an inversion, which with time reversal keeps every level twofold, so no band's spins are split.", "Coordinates of k are in the reciprocal axes of the conventional cell."], "caution": "The crystal's structure or ground state is in some doubt; see the notes after the results.", "values": {"r²SCAN_gap_without_the_coupling_eV": 1.01, "r²SCAN_gap_with_the_coupling_eV": 0.99, "valence_top_at": "near k = (0.01, 0.19, 0)", "conduction_bottom_at": "Γ", "valence_spin_splitting_meV": 0, "valence_spin_splitting_coefficient_α_eV_Å": 0, "conduction_spin_splitting_meV": 0, "conduction_spin_splitting_coefficient_α_eV_Å": 0}, "structure": {"cell": {"a": 13.216, "b": 3.848, "c": 10.424, "beta": 94.82}, "sites": [["In", "4i", 0.1564, 0, 0.3845], ["Ga", "4i", 0.4219, 0, 0.1975], ["Se", "4i", 0.1457, 0, 0.9085], ["Se", "4i", 0.3595, 0, 0.424], ["Se", "4i", 0.3936, 0, 0.7819]], "relaxed_in": "r²SCAN+rVV10", "starting_structure": "a calculated one from the Alexandria database"}, "ground_state": {"method": "r²SCAN+rVV10", "program": "dft", "energy_above_hull_meV_per_atom": 81, "magnetic_order": "none"}, "notes_on_the_results": {"notes": ["Without the coupling, neither edge is a threefold level that lies clear of the other bands, so no split-off energy is given.", "The remaining notes are on the crystal's structure and ground state.", "The crystal lies 81 meV per atom above another structure of this formula, one from the Materials Project in space group P6_1.", "At its size, the gap in r²SCAN+rVV10 is typically 20 to 40% too narrow, by our tests, and can be under half the real one."]}, "run_times": {"this_property": ["r²SCAN single point, 2 runs (10 atoms): 11 s (40 k-points) and 32 s (160 k-points) on 4 vCPUs (Intel Xeon).", "r²SCAN single point with band energies (10 atoms, 40 k-points, bands at 99 k-points): 18 s on 16 vCPUs (Intel Xeon).", "r²SCAN single point with band energies (10 atoms, 40 k-points, bands at 14 k-points): 16 s on 4 vCPUs (Intel Xeon).", "r²SCAN+SOC single point with band energies (10 atoms, 40 k-points, with a search for the band edges over many further k-points): 32 s on 16 vCPUs (Intel Xeon).", "Together these used 17 vCPU-minutes."]}}